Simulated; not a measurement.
{"formula": "Sr4Cu3Ga", "space_group": "Pmm2", "property": "Bader charges", "method": {"name": "r²SCAN, with Bader's analysis of the density", "program": "our DFT code", "known_error": "In our tests on over 100 crystals, our DFT code's and VASP's mean charges of an element differed by 0.01 e in the median, and by about 0.3 e at most, in perchlorates, where our DFT code's match a calculation with all the electrons."}, "notes": ["A Bader charge is not an oxidation state: in a salt it's usually smaller, and in an alloy it also counts how the atoms share the space.", "Our own script averages the atoms' charges, and gives any maximum of the density on a bond between two like atoms of a non-metal or metalloid to those atoms.", "Electrons between the atoms, as in an electride, count as an atom's unless the density has a maximum there."], "values": {"mean_charges_e": {"Sr": 1.22, "Cu": -1.21, "Ga": -1.27}, "mean_basin_volumes_Å3": {"Sr": 24.0, "Cu": 33.1, "Ga": 36.6}}, "structure": {"cell": {"a": 4.473, "b": 4.574, "c": 11.337}, "sites": [["Sr", "1a", 0, 0, 0], ["Sr", "1b", 0, 0.5, 0.498], ["Sr", "1c", 0.5, 0, 0.7117], ["Sr", "1d", 0.5, 0.5, 0.2187], ["Cu", "1a", 0, 0, 0.3106], ["Cu", "1b", 0, 0.5, 0.8115], ["Cu", "1c", 0.5, 0, 0.4076], ["Ga", "1d", 0.5, 0.5, 0.9088]], "relaxed_in": "r²SCAN", "starting_structure": "a calculated one from the Alexandria database"}, "ground_state": {"method": "r²SCAN", "program": "our DFT code", "energy_above_hull_meV_per_atom": 55, "magnetic_order": "none"}, "run_times": {"this_property": ["Our DFT code, r²SCAN single point with Bader charges (8 atoms, 384 k-points): 70 s on 4 vCPUs (AMD EPYC)."]}}